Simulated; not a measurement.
{"formula": "MgTaVO6", "space_group": "P4_2nm", "property": "infrared spectrum", "method": {"name": "r²SCAN, from the harmonic vibrations at Γ and the Born charges", "program": "dft", "known_error": "In our tests of r²SCAN on 200 measured infrared and Raman lines of 41 crystals, half of the frequencies were within 1.6% and nine in ten within 7%, soft ones worst, but no intensity was compared with a measurement."}, "notes": ["By symmetry, the optical modes are 3B1 + 9B2, seen in Raman spectra alone; 8A1 + 14E, seen in both Raman and infrared spectra; and 3A2, seen in neither.", "Only a few kinds of bond are examined in naming a mode's motion, so it may also stretch others.", "The lines are at their harmonic, transverse frequencies, and a negative one is imaginary. Stability away from Γ wasn't calculated. Intensities are areas, averaged over directions and for a mole of the formula as it's written. A relative one has the largest as 100, and is null where symmetry forbids the line. Brackets give the direction of the field that is absorbed. Only the main shares of the kinetic energy are given.", "The values leave out spin–orbit coupling.", "The remaining notes are on the crystal's structure and ground state.", "The gap in r²SCAN is typically 20 to 30% too narrow, by our tests."], "caution": "Some of these results are doubtful; see the notes after them.", "values": {"infrared_active_lines": 22, "strongest_line_cm-1": null, "as_calculated_for_the_unstable_structure": {"strongest_line_cm-1": 36, "its_intensity_km_per_mol": 8214, "total_intensity_km_per_mol": 20301, "highest_polar_longitudinal_frequency_cm-1": 860, "lines": [{"frequency_cm-1": -179, "symmetry": "E (⊥ c)", "relative_intensity": 2, "raman_active": true, "kinetic_energy": "V 40%, Ta 38%, O 19%"}, {"frequency_cm-1": 36, "symmetry": "E (⊥ c)", "relative_intensity": 100, "raman_active": true, "kinetic_energy": "O 63%, Ta 25%"}, {"frequency_cm-1": 129, "symmetry": "B2", "relative_intensity": null, "raman_active": true, "kinetic_energy": "Ta 75%"}, {"frequency_cm-1": 135, "symmetry": "B1", "relative_intensity": null, "raman_active": true, "kinetic_energy": "O 100%"}, {"frequency_cm-1": 154, "symmetry": "E (⊥ c)", "relative_intensity": 6, "raman_active": true, "kinetic_energy": "Ta 36%, O 30%, Mg 29%"}, {"frequency_cm-1": 187, "symmetry": "A1 (∥ c)", "relative_intensity": 65, "raman_active": true, "kinetic_energy": "O 72%, Ta 24%"}, {"frequency_cm-1": 196, "symmetry": "A2", "relative_intensity": null, "raman_active": false, "kinetic_energy": "O 100%"}, {"frequency_cm-1": 205, "symmetry": "E (⊥ c)", "relative_intensity": 6, "raman_active": true, "kinetic_energy": "O 65%, V 23%"}, {"frequency_cm-1": 227, "symmetry": "A2", "relative_intensity": null, "raman_active": false, "kinetic_energy": "O 100%"}, {"frequency_cm-1": 244, "symmetry": "E (⊥ c)", "relative_intensity": 7, "raman_active": true, "kinetic_energy": "V 39%, Ta 26%, O 20%"}, {"frequency_cm-1": 286, "symmetry": "B2", "relative_intensity": null, "raman_active": true, "kinetic_energy": "V 45%, O 32%"}, {"frequency_cm-1": 292, "symmetry": "E (⊥ c)", "relative_intensity": 1, "raman_active": true, "kinetic_energy": "Mg 62%, O 22%"}, {"frequency_cm-1": 308, "symmetry": "A1 (∥ c)", "relative_intensity": 13, "raman_active": true, "kinetic_energy": "V 55%, Ta 21%, Mg 17%"}, {"frequency_cm-1": 320, "symmetry": "E (⊥ c)", "relative_intensity": 3, "raman_active": true, "kinetic_energy": "O 89%"}, {"frequency_cm-1": 328, "symmetry": "B1", "relative_intensity": null, "raman_active": true, "kinetic_energy": "O 100%"}, {"frequency_cm-1": 357, "symmetry": "E (⊥ c)", "relative_intensity": 0, "raman_active": true, "kinetic_energy": "Mg 58%, V 25%"}, {"frequency_cm-1": 381, "symmetry": "B2", "relative_intensity": null, "raman_active": true, "kinetic_energy": "Mg 59%, O 26%"}, {"frequency_cm-1": 410, "symmetry": "A1 (∥ c)", "relative_intensity": 0, "raman_active": true, "kinetic_energy": "Mg 73%, V 23%"}, {"frequency_cm-1": 414, "symmetry": "E (⊥ c)", "relative_intensity": 3, "raman_active": true, "kinetic_energy": "O 94%"}, {"frequency_cm-1": 428, "symmetry": "E (⊥ c)", "relative_intensity": 0, "raman_active": true, "kinetic_energy": "O 98%"}, {"frequency_cm-1": 435, "symmetry": "B1", "relative_intensity": null, "raman_active": true, "kinetic_energy": "O 100%"}, {"frequency_cm-1": 439, "symmetry": "B2", "relative_intensity": null, "raman_active": true, "kinetic_energy": "O 85%"}, {"frequency_cm-1": 456, "symmetry": "E (⊥ c)", "relative_intensity": 2, "raman_active": true, "kinetic_energy": "O 92%"}, {"frequency_cm-1": 458, "symmetry": "A2", "relative_intensity": null, "raman_active": false, "kinetic_energy": "O 100%"}, {"frequency_cm-1": 467, "symmetry": "A1 (∥ c)", "relative_intensity": 0, "raman_active": true, "kinetic_energy": "O 96%"}, {"frequency_cm-1": 484, "symmetry": "B2", "relative_intensity": null, "raman_active": true, "kinetic_energy": "O 92%", "motion": "stretches V–O"}, {"frequency_cm-1": 489, "symmetry": "E (⊥ c)", "relative_intensity": 17, "raman_active": true, "kinetic_energy": "O 94%", "motion": "stretches Ta–O"}, {"frequency_cm-1": 509, "symmetry": "A1 (∥ c)", "relative_intensity": 3, "raman_active": true, "kinetic_energy": "O 99%"}, {"frequency_cm-1": 560, "symmetry": "E (⊥ c)", "relative_intensity": 14, "raman_active": true, "kinetic_energy": "O 84%"}, {"frequency_cm-1": 572, "symmetry": "E (⊥ c)", "relative_intensity": 3, "raman_active": true, "kinetic_energy": "O 94%", "motion": "stretches Ta–O"}, {"frequency_cm-1": 592, "symmetry": "B2", "relative_intensity": null, "raman_active": true, "kinetic_energy": "O 91%", "motion": "stretches Ta–O"}, {"frequency_cm-1": 605, "symmetry": "A1 (∥ c)", "relative_intensity": 0, "raman_active": true, "kinetic_energy": "O 96%", "motion": "stretches Ta–O"}, {"frequency_cm-1": 694, "symmetry": "B2", "relative_intensity": null, "raman_active": true, "kinetic_energy": "O 91%", "motion": "stretches Ta–O"}, {"frequency_cm-1": 708, "symmetry": "A1 (∥ c)", "relative_intensity": 0, "raman_active": true, "kinetic_energy": "O 98%"}, {"frequency_cm-1": 746, "symmetry": "B2", "relative_intensity": null, "raman_active": true, "kinetic_energy": "O 80%, V 17%", "motion": "stretches V–O"}, {"frequency_cm-1": 842, "symmetry": "A1 (∥ c)", "relative_intensity": 1, "raman_active": true, "kinetic_energy": "O 100%", "motion": "stretches Ta–O and V–O"}, {"frequency_cm-1": 869, "symmetry": "B2", "relative_intensity": null, "raman_active": true, "kinetic_energy": "O 96%", "motion": "stretches Ta–O and V–O"}]}}, "structure": {"cell": {"a": 4.637, "c": 8.896}, "sites": [["Mg", "2a", 0, 0, 0], ["Ta", "2a", 0, 0, 0.3328], ["V", "2a", 0, 0, 0.6686], ["O", "4c", 0.1866, 0.1866, 0.513], ["O", "4c", 0.1978, 0.1978, 0.8217], ["O", "4c", 0.2109, 0.2109, 0.1792]], "relaxed_in": "r²SCAN", "starting_structure": "a calculated one from the Alexandria database"}, "ground_state": {"method": "r²SCAN", "program": "dft", "energy_above_hull_meV_per_atom": 96, "magnetic_order": "none"}, "notes_on_the_results": {"notes": ["No line or strength counts as a value, since the structure is unstable.", "The Born charges, as means over directions and each element's atoms, are 2.40 for Mg, 8.05 for Ta, 8.01 for V and −3.08 for O. A line's dipole needn't follow from the mean Born charges, since their principal values run from −6.37 to −1.35 for O.", "An imaginary frequency means that in r²SCAN the crystal would distort along that vibration. Moving the atoms along the vibration at 179i cm⁻¹ would lower the space group to Cm or Pc, or further, depending on how its components are combined."]}, "run_times": {"this_property": ["r²SCAN DFPT Γ-point phonons, permittivity and Born charges with their ground state (18 atoms, 128 k-points, further k-points of its own for the field's response): 2.3 min on 16 vCPUs (Intel Xeon)."]}}